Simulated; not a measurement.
{"formula": "Sr2GaMoO6", "space_group": "P2_1/c", "property": "vacancy", "of": {"defect": "O vacancy", "site": ["O", "4e", 0.2883, -0.0014, 0.2477], "charge": 0}, "method": {"name": "r²SCAN+U (U = 2.7 eV on Mo) supercell, relaxed in a fixed cell", "program": "dft", "known_error": ""}, "notes": ["It is in a ferromagnetic supercell of 80 atoms that repeats every 11.1 Å.", "With a U, the energy of elemental O has a shift that is fitted to measured formation enthalpies.", "In the compound the chemical potential of O is at most its element's, and wherever it is lower, the vacancy costs less by as much.", "Only the neutral defect was calculated, though in a crystal with a gap a charged one may cost less.", "An element's sites are numbered in the order in which the structure lists them.", "The remaining notes are on the crystal's structure and ground state.", "The crystal's structure is within 0.1 Å of space group C2/m.", "The gap in r²SCAN+U may be too narrow, but a U on Mo or W can also open a gap in a crystal that is really a metal.", "r²SCAN+U can choose the wrong magnetic order, or give one to a crystal that really has none.", "A U can give moments to a compound with one d electron that really has none, as it does the metal SrVO₃, and VO₂, whose ions really pair."], "structure": {"cell": {"a": 5.56, "b": 5.528, "c": 9.641, "beta": 125.19}, "sites": [["Sr", "4e", 0.249, 0.0004, 0.7496], ["Ga", "2a", 0, 0, 0], ["Mo", "2d", 0.5, 0, 0.5], ["O", "4e", 0.2235, 0.253, 0.4773], ["O", "4e", 0.2398, 0.7567, 0.4812], ["O", "4e", 0.2883, -0.0014, 0.2477]], "relaxed_in": "r²SCAN+U (U = 2.7 eV on Mo)", "starting_structure": "a calculated one from the Alexandria database"}, "values": {"formation_energy_with_its_atom_put_in_its_element_eV": 4.61, "element_as": "O₂'s fitted energy", "change_of_net_moment_muB": 2.0}, "ground_state": {"method": "r²SCAN+U", "program": "dft", "energy_above_hull_meV_per_atom": 15, "magnetic_order": "ferromagnetic"}, "notes_on_the_results": {"notes": ["Of the sites that DFT relaxed, the cheapest is O3.", "Relaxing moves the nearest atoms: 1 Ga by 0.16 Å outwards; 1 Mo by 0.03 Å outwards. The only distance that shortens by 0.4 Å or more, to under 3.6 Å, is O–O, from 4.27 to 3.54 Å. One further O atom moves by 0.7 Å.", "The crystal's gap in r²SCAN+U is 1.00 eV, and the vacancy leaves no level deep in it, and no free electrons or holes. Its filled levels lie in the valence band or near it, so any electrons that it frees lie that low, which doesn't rule out a deep donor.", "Taken as a simple anion's, the vacancy frees two electrons. A U can hold them on single atoms, so relaxations were started with them on chosen atoms, and with none chosen. In the lowest, they go mainly to 1 Mo at 2.0 Å and 1 Mo at 4.2 Å from the empty site. The moment within those atoms' spheres is 1.0 μB, against 0.5 in the crystal. Of the four starts, one ended in that state. The start on 1 Mo at 2.0 Å ended with them on 1 Mo at 2.0 Å, 0.43 eV higher. The start on 1 Mo at 2.0 Å and 1 Mo at 4.2 Å ended with them on 1 Mo at 2.0 Å and 1 Mo at 4.2 Å, 0.13 eV higher. The start on 1 Mo at 4.2 Å and 1 Mo at 4.5 Å ended with them on 1 Mo at 2.0 Å and 1 Mo at 4.5 Å, 0.09 eV higher. Other placements may be lower.", "A learned potential (PET-OMat) gave DFT its first guesses. It also pushed the atoms around this vacancy to look for other minima, and the lowest that it reached in that way led DFT to a higher form. Also relaxed: O2 from its first guess, 0.06 eV higher, or less, since a start of its electrons didn't finish (its largest move is O's 0.36 Å); O1, 0.15 eV higher (its largest move is O's 0.36 Å); O2 from a pushed guess, 0.56 eV higher (its largest move is O's 0.15 Å and its highest filled level lies about 0.5 eV above the valence band); O3 from a pushed guess, 0.89 eV higher."]}, "run_times": {"this_property": ["The learned potential PET-OMat, relaxations of a supercell with a vacancy (79 atoms, 3 defect positions): 74 s on 16 vCPUs (Intel Xeon).", "r²SCAN+U relaxation in a fixed cell, 25 runs (9 k-points, spin-polarised): from 2.5 min (79 atoms, 10 steps) to 14 min (79 atoms, 11 steps) on 16 vCPUs, summing to 2.5 h.", "r²SCAN+U single point (20 atoms, 36 k-points, spin-polarised): 26 s on 4 vCPUs (Intel Xeon).", "r²SCAN+U single point, 4 runs (spin-polarised): from 5 s (20 atoms, 64 k-points) to 2.6 min (79 atoms, 16 k-points) on 16 vCPUs, summing to 5.7 min.", "r²SCAN+U relaxation in a fixed cell, with its SCF unconverged (79 atoms, 9 k-points, spin-polarised): 9.7 min on 16 vCPUs (AMD EPYC).", "Together these used 44 vCPU-hours.", "Its runs, timed or not, include those on the perfect crystal, but not any shared ones behind its element's energy."]}}